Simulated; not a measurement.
{"formula": "ZnBe3Te4", "space_group": "P-43m", "property": "Pockels effect", "method": {"name": "r²SCAN perturbation theory for χ⁽²⁾, the Raman tensors, the Born charges and the vibrations at Γ, in a clamped cell at 0 K and at low optical frequency", "program": "The DFT code, with our own scripts for combining those by Veithen, Gonze and Ghosez's formula", "known_error": "In our tests on ten bulk crystals with gaps over 1.5 eV in r²SCAN, a main entry was typically 16% from the measured one and 0.6 to 1.3 times it, but three or four times off against films of AlN and GaN, and other entries were rougher."}, "notes": ["r is in Voigt's notation, with x, y and z along a, b and c. Symmetry gives the entries that aren't listed, and all change sign in the inverted crystal.", "Each largest value is over all polarisations of the light and directions of the field. The field's sense, which isn't given, is the one that makes r positive, and its parts' signs follow that.", "A field E changes the refractive index n by −n³rE/2.", "A direction in square brackets is a lattice vector's.", "The values leave out spin–orbit coupling.", "The remaining notes are on the crystal's structure and ground state.", "The gap in r²SCAN is typically 20 to 30% too narrow, by our tests.", "With spin–orbit coupling a gap in r²SCAN is usually too narrow, so it needn't be nearer the real one than the gap without."], "values": {"largest_r_pm_per_V": 0.87, "largest_n3r_pm_per_V": 16.5, "largest_n3r_over_the_permittivity_along_the_field_pm_per_V": 1.87, "of_the_largest_r": {"light_polarised": "along [111]", "field": "along [111]", "electrons_part_pm_per_V": 1.44, "ions_part_pm_per_V": -0.57, "clamped_permittivity_along_the_field": 8.84, "vibrations_that_give_most": [{"frequency_cm-1": 420, "part_pm_per_V": -0.61, "kinetic_energy": "94% on Be"}, {"frequency_cm-1": 81, "part_pm_per_V": 0.24, "kinetic_energy": "72% on Te and 26% on Zn"}, {"frequency_cm-1": 198, "part_pm_per_V": -0.13, "kinetic_energy": "63% on Zn and 37% on Te"}]}, "r_pm_per_V": {"r41": -0.75}, "electrons_parts_pm_per_V": {"r41": -1.25}, "ions_parts_pm_per_V": {"r41": 0.5}, "refractive_index": 2.668}, "structure": {"cell": {"a": 5.777}, "sites": [["Zn", "1a", 0, 0, 0], ["Be", "3c", 0, 0.5, 0.5], ["Te", "4e", 0.2595, 0.2595, 0.2595]], "relaxed_in": "r²SCAN", "starting_structure": "a calculated one, made by putting other elements into a structure from the Materials Project or the Crystallography Open Database and relaxing it with the learned potential PET-OMat"}, "ground_state": {"method": "r²SCAN", "program": "dft", "energy_above_hull_meV_per_atom": 17, "magnetic_order": "none"}, "notes_on_the_results": {"notes": ["The electrons' response keeps r²SCAN's own gap, which is about 2.3 eV on its k-mesh, though a mesh can miss the band edges. The cell is clamped, as above its acoustic resonances, so the part that a piezoelectric strain adds is left out.", "The product n³r is largest for about the same light and field as r.", "The ratio of n³r to the clamped permittivity along the field is largest for about the same light and field as r."]}, "run_times": {"this_property": ["r²SCAN DFPT Raman tensors and χ⁽²⁾ with their ground state (8 atoms, 4×4×4 k-mesh, 6×6×6 k-mesh for the density and further k-points of its own for the field's response): 88 s on 16 vCPUs (AMD EPYC).", "r²SCAN DFPT Γ-point phonons, permittivity and Born charges with their ground state (8 atoms, 5×5×5 k-mesh, further k-points of its own for the field's response): 18 s on 16 vCPUs (AMD EPYC).", "Together these used 28 vCPU-minutes."]}}